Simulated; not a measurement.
{"formula": "TaNiGe", "space_group": "Pnma", "property": "relaxed structure and formation energy", "method": {"name": "r²SCAN", "program": "dft", "known_error": "On alloys and other crystals with few anions or none in our tests, it missed measured formation enthalpies by 0.05 eV per atom and volumes by 1.5% on average."}, "notes": ["A learned potential took the relaxation's first steps, and DFT finished it. No distortion of lower symmetry was looked for, except any that an order of spins or orbitals brings, so the crystal may be unstable against one.", "The values with spin–orbit coupling rest on a further run, with no atom moved. All the others leave it out.", "The hull is built from a list of measured and predicted phases of these elements, in the same method. Most of those were relaxed by a learned potential and then loosely by DFT, which in a few left the potential's cell as it was.", "In our tests the cohesive energies of 22 transition metals missed by 0.4 eV per atom on average, and a compound carries its elements' errors in proportion.", "The states at the Fermi level are averaged over about 0.1 eV.", "The formation energy is relative to bcc Ta, ferromagnetic fcc Ni and diamond Ge."], "values": {"formation_energy_eV_per_atom": -0.451, "energy_above_hull_meV_per_atom": 0, "cohesive_energy_eV_per_atom": 5.95, "band_gap_eV": 0.0, "states_at_fermi_level_per_eV_per_atom": 0.45, "unenhanced_sommerfeld_coefficient_mJ_per_K2_per_mol_of_atoms": 1.06, "density_g_per_cm3": 12.37, "volume_Å3_per_atom": 13.97, "magnetic_order": "none", "formation_energy_with_spin_orbit_eV_per_atom": -0.449, "band_gap_with_spin_orbit_eV": 0.0, "states_at_fermi_level_with_spin_orbit_per_eV_per_atom": 0.46, "dimensions_of_bonding": 3, "is_polar": false, "nearest_neighbours_Å": {"Ni–Ge": 2.32, "Ta–Ge": 2.68}, "neighbours": {"Ta": "5 Ge (1 at 2.68, 2 at 2.69 and 2 at 2.71 Å), 6 Ni at 2.82 to 2.99 Å and 4 Ta (2 at 3.15 and 2 at 3.30 Å)", "Ni": "4 Ge (2 at 2.32, 1 at 2.36 and 1 at 2.38 Å), 6 Ta at 2.82 to 2.99 Å and 2 Ni at 2.97 Å", "Ge": "4 Ni (2 at 2.32, 1 at 2.36 and 1 at 2.38 Å) and 5 Ta (1 at 2.68, 2 at 2.69 and 2 at 2.71 Å)"}, "shortest_distances_of_other_pairs_Å": {"Ge–Ge": 3.65}, "lowest_mixture_of_other_formulas": [{"formula": "Ta6Ni16Ge7", "space_group": "Fm-3m", "share_of_atoms": 0.46, "formation_energy_eV_per_atom": -0.374, "structure_is_from": "the Materials Project"}, {"formula": "Ta5Ge3", "space_group": "I4/mcm", "share_of_atoms": 0.381, "formation_energy_eV_per_atom": -0.418, "structure_is_from": "our own calculations"}, {"formula": "NiGe", "space_group": "Pnma", "share_of_atoms": 0.159, "formation_energy_eV_per_atom": -0.263, "structure_is_from": "the Materials Project"}], "energy_above_that_mixture_meV_per_atom": -77}, "structure": {"cell": {"a": 6.26, "b": 3.746, "c": 7.151}, "sites": [["Ta", "4c", 0.0146, 0.25, 0.1764], ["Ni", "4c", 0.1636, 0.25, 0.5738], ["Ge", "4c", 0.2857, 0.25, 0.8867]], "relaxed_in": "r²SCAN", "before_relaxation": {"source": "a calculated one from the Materials Project", "space_group": "Pnma", "cell": {"a": 6.261, "b": 3.752, "c": 7.152}, "sites": [["Ta", "4c", 0.0144, 0.25, 0.1769], ["Ni", "4c", 0.1636, 0.25, 0.5741], ["Ge", "4c", 0.2855, 0.25, 0.887]]}}, "notes_on_the_results": {"notes": ["Learned potentials relaxed some other structures of this formula and put them higher, and DFT didn't calculate them. The nearest is in space group P-62m, and is estimated to lie about 95 meV per atom higher.", "The relaxed crystal is itself among the listed phases, one from the Materials Project, and the Materials Project or the COD lists a sample in its space group.", "No lower state came from starting with parallel or opposed spins."]}, "run_times": {"relaxation_and_ground_state": ["r²SCAN single point, 9 runs (12 atoms): from 12 s (192 k-points, light settings) to 2.3 min (200 k-points, spin-polarised, light settings) on 4 vCPUs (Intel Xeon), summing to 9.8 min.", "r²SCAN single point, 3 runs (spin-polarised, light settings): from 33 s (24 atoms, 96 k-points) to 55 s (12 atoms, 200 k-points) on 16 vCPUs (Intel Xeon), summing to 2.1 min.", "r²SCAN relaxation (12 atoms, 224 k-points, 8 steps): 2.1 min on 16 vCPUs (Intel Xeon).", "r²SCAN single point with band energies (12 atoms, 280 k-points, bands at 246 k-points): 15 s on 16 vCPUs (Intel Xeon).", "r²SCAN single point with density of states (12 atoms, 108 k-points, 864-point k-mesh for the density of states): 22 s on 16 vCPUs (Intel Xeon).", "r²SCAN+SOC single point with density of states (12 atoms, 108 k-points, 864-point k-mesh for the density of states): 2.1 min on 16 vCPUs (Intel Xeon).", "Together these used 2.5 vCPU-hours."]}}